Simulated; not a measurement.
{"formula": "Li2ScSbO", "space_group": "P4/mmm", "property": "relaxed structure and formation energy", "method": {"name": "r²SCAN", "program": "dft", "known_error": "On compounds other than oxides and halides in our tests, it missed measured formation enthalpies by 0.06 eV per atom and volumes by 1.6% on average. Its competing phases and elements may have used any of our builds. Put on one zero, their energies agreed within 0.13 meV per atom in nine of ten, but about one magnetic run in fifty ended in another state."}, "notes": ["A learned potential took the relaxation's first steps, and DFT finished it. No distortion of lower symmetry was looked for, except any that an order of spins or orbitals brings, so the crystal may be unstable against one.", "The values with spin–orbit coupling rest on a further run, with no atom moved. All the others leave it out.", "The hull is built from a list of measured and predicted phases of these elements, in the same method. Most of those were relaxed by a learned potential and then loosely by DFT, which in a few left the potential's cell as it was.", "In our tests the cohesive energies of 22 transition metals missed by 0.4 eV per atom on average, and a compound carries its elements' errors in proportion.", "The states at the Fermi level are averaged over about 0.1 eV.", "The formation energy is relative to bcc Li, hcp Sc (ferromagnetic in r²SCAN, unlike the real metal; the moments lower that metal by about 40 meV per Sc atom), rhombohedral Sb and O₂ molecules.", "Our list of phases has no other structure of this formula, so none was compared."], "values": {"formation_energy_eV_per_atom": -1.77, "energy_above_hull_meV_per_atom": 61, "cohesive_energy_eV_per_atom": 4.28, "band_gap_eV": 0.0, "states_at_fermi_level_per_eV_per_atom": 0.02, "unenhanced_sommerfeld_coefficient_mJ_per_K2_per_mol_of_atoms": 0.05, "density_g_per_cm3": 4.37, "volume_Å3_per_atom": 14.93, "magnetic_order": "none", "formation_energy_with_spin_orbit_eV_per_atom": -1.771, "band_gap_with_spin_orbit_eV": 0.0, "states_at_fermi_level_with_spin_orbit_per_eV_per_atom": 0.02, "dimensions_of_bonding": 3, "is_polar": false, "nearest_neighbours_Å": {"Li–O": 2.1, "Sc–O": 2.12, "Sc–Sb": 2.96}, "neighbours": {"Li": "2 O at 2.10 Å (180° apart), 4 Li at 2.96 Å, 4 Sc at 2.98 Å and 4 Sb at 2.98 Å", "Sc": "2 O at 2.12 Å (180° apart) and 4 Sb at 2.96 Å", "Sb": "4 Sc at 2.96 Å and 8 Li at 2.98 Å [cuboctahedron]", "O": "4 Li at 2.10 Å and 2 Sc at 2.12 Å [OLi₄Sc₂ octahedron]"}, "lowest_mixture_of_other_formulas": [{"formula": "Li3Sb", "space_group": "P6_3/mmc", "share_of_atoms": 0.533, "formation_energy_eV_per_atom": -0.742, "structure_is_from": "the Materials Project"}, {"formula": "Sc2O3", "space_group": "Ia-3", "share_of_atoms": 0.333, "formation_energy_eV_per_atom": -3.857, "structure_is_from": "the Materials Project"}, {"formula": "ScSb", "space_group": "Fm-3m", "share_of_atoms": 0.133, "formation_energy_eV_per_atom": -1.121, "structure_is_from": "the Materials Project"}], "energy_above_that_mixture_meV_per_atom": 61}, "structure": {"cell": {"a": 4.193, "c": 4.246}, "sites": [["Li", "2e", 0, 0.5, 0.5], ["Sc", "1a", 0, 0, 0], ["Sb", "1c", 0.5, 0.5, 0], ["O", "1b", 0, 0, 0.5]], "relaxed_in": "r²SCAN", "before_relaxation": {"source": "a calculated one from the Alexandria database", "space_group": "P4/mmm", "cell": {"a": 4.217, "c": 4.27}, "sites": [["Li", "2e", 0, 0.5, 0.5], ["Sc", "1a", 0, 0, 0], ["Sb", "1c", 0.5, 0.5, 0], ["O", "1b", 0, 0, 0.5]]}}, "notes_on_the_results": {"notes": ["No moments survive from a start with parallel spins.", "Its electrons could fill whole bands, but these overlap the next by at least 0.80 eV."]}, "run_times": {"relaxation_and_ground_state": ["The learned potential PET-MAD, first guess at the structure, which DFT may not use (5 atoms): 8 s on 4 vCPUs (Intel Xeon).", "r²SCAN single point, 4 runs (5 atoms): from 6 s (128 k-points, spin-polarised) to 9 s (1,134 k-points) on 4 vCPUs (Intel Xeon), summing to 29 s.", "r²SCAN relaxation (5 atoms, 490 k-points, 4 steps): 9 s on 4 vCPUs (Intel Xeon).", "r²SCAN single point with band energies (5 atoms, 588 k-points, bands at 270 k-points): 10 s on 4 vCPUs (Intel Xeon).", "r²SCAN single point with density of states (5 atoms, 250 k-points, 2,000-point k-mesh for the density of states): 10 s on 4 vCPUs (Intel Xeon).", "r²SCAN+SOC single point with density of states (5 atoms, 250 k-points, 2,000-point k-mesh for the density of states): 10 s on 16 vCPUs (Intel Xeon).", "Together these used 7.1 vCPU-minutes."]}}